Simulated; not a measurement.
{"formula": "Sc4RhCu2In", "space_group": "R-3m", "property": "electric field gradients and quadrupole couplings", "method": {"name": "r²SCAN", "program": "dft", "known_error": "In our tests on 74 crystals, 83 quadrupole couplings of various elements lay typically 10% from the measured ones, and within 25% four times in five, though small ones can be far off."}, "notes": ["The gradients are for atoms at rest. Vzz is the tensor's principal value of largest size. A coupling is the size of eQVzz/h, for the isotope's tabulated quadrupole moment Q (Stone, IAEA, INDC(NDS)-0833, 2021). A site's number counts its element's sites in the structure's order.", "Spin–orbit coupling is left out, which can move the gradients at and beside In. In our tests it moved some heavy elements' by next to nothing, and Bi's in Bi₂Se₃ by over half."], "caution": "Some of these results are doubtful; see the notes after them.", "values": {"sites": {"Sc1": {"Vzz_1e21_V_per_m2": -0.8, "asymmetry": 0.0, "isotope": "45Sc", "quadrupole_coupling_size_MHz": 4.26, "highest_NQR_line_MHz": 0.913}, "Sc2": {"Vzz_1e21_V_per_m2": 0.49, "asymmetry": 0.0, "isotope": "45Sc", "quadrupole_coupling_size_MHz": 2.62, "highest_NQR_line_MHz": 0.561}, "Rh": {"Vzz_1e21_V_per_m2": 4.01, "asymmetry": 0.0}, "Cu": {"Vzz_1e21_V_per_m2": -0.3, "asymmetry": 0.0, "Vzz_axis": "along c (towards a neighbouring Sc)", "isotope": "63Cu", "quadrupole_coupling_size_MHz": 1.59, "highest_NQR_line_MHz": 0.796}, "In": {"Vzz_1e21_V_per_m2": -4.32, "asymmetry": 0.0, "isotope": "115In", "quadrupole_coupling_size_MHz": 80.6, "highest_NQR_line_MHz": 13.4}}}, "structure": {"cell": {"a": 4.692, "c": 22.988}, "sites": [["Sc", "6c", 0, 0, 0.1157], ["Sc", "6c", 0, 0, 0.3683], ["Rh", "3a", 0, 0, 0], ["Cu", "6c", 0, 0, 0.2436], ["In", "3b", 0, 0, 0.5]], "relaxed_in": "r²SCAN", "starting_structure": "a calculated one from the Alexandria database"}, "ground_state": {"method": "r²SCAN", "program": "dft", "energy_above_hull_meV_per_atom": 32, "magnetic_order": "none"}, "notes_on_the_results": {"notes": ["By Löwdin's projections, Cu's d orbitals hold 9.71 electrons, and dxy + dx²−y² − (dxz + dyz)/2 − dz² is 0.00, with z along the axis of Vzz. These counts move charge from anions to cations, so they compare only between sites with like neighbours, and to about 0.03 electron. A positive imbalance makes Vzz more positive, but uneven p orbitals, which aren't counted, often outweigh it.", "At Sc1, Sc2, Rh and In, a coarser mesh of k-points may change the gradient by up to a quarter, or by 0.04 × 10²¹ V/m² where it is small."]}, "run_times": {"this_property": ["r²SCAN single point with electric field gradients, 2 runs (8 atoms): 12 s (1,372 k-points) and 16 s (2,916 k-points) on 16 vCPUs (AMD EPYC).", "r²SCAN single point (8 atoms, 784 k-points): 29 s on 4 vCPUs (AMD EPYC).", "Together these used 9.4 vCPU-minutes."]}}